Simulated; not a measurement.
{"series": "decomposition of an adsorbed fragment, as the reaction changes (crystal: Si; face: (001)-2×1; cover of the other sites: none; site: the two atoms of one dimer; other atom's group: H; a guest atom: with one P atom in the nearest like top site that isn't bonded to the site)", "what_changes": "the reaction", "about": "These values are gathered from the members' own records, and the series may have further members that aren't given here. A pair of members is compared in the methods that have both. The methods disagree on it if two put it in opposite orders, each by more than any stated margin, and it's otherwise too close to tell if one is within that margin. Signs are counted likewise. A percentage is null where the mean size is within the margin. Agreement between methods doesn't show that they're right.", "quantities": [{"quantity": "the barrier from the lowest earlier minimum on the surface to the saddle, in eV"}, {"quantity": "the largest rise on the whole way from the reactants to the products, any desorption included, in eV"}, {"quantity": "the reaction energy, in eV", "methods_and_checks": ["Plane-wave PAW DFT on slabs in the DFT code, with no zero-point terms. A learned potential proposed the structures, r²SCAN+rVV10 converged them, and any other method is a single point on those. This sort of step missed our check against measurements. Against a barrier that we estimated from the measured lifetime of SiH₃ on Si(001) and an assumed prefactor, with zero-point terms added and the lowest of our mechanisms, r²SCAN+rVV10 was 0.34 eV too low (36% of its size). On the same structures the error was 0.34 eV (37%) in HSE06-D3(BJ), 0.53 eV (56%) in rev-vdW-DF2, 0.40 eV (43%) in RPBE. RPBE has no dispersion term, so can put a state that dispersion binds, as it does a large adsorbed molecule, far too high. The methods' agreement is therefore also counted without it."], "members": [{"member": "BH₂* → BH* + H*, at the two atoms of one dimer (Si–BH₂ and Si–H)", "note": "Its own record lists a doubt. In one of its states a bare dimer is flat, and the methods disagree on what that costs.", "r²SCAN+rVV10": -0.75, "HSE06-D3(BJ)": -0.67, "rev-vdW-DF2": -0.6, "RPBE": -0.61}, {"member": "GeH₃* → GeH₂* + H*, at the two atoms of one dimer (Si–GeH₃ and Si–H)", "note": "Its own record lists a doubt. In one of its states a bare dimer is flat, and the methods disagree on what that costs.", "r²SCAN+rVV10": -1.04, "HSE06-D3(BJ)": -0.97, "rev-vdW-DF2": -0.91, "RPBE": -0.84}, {"member": "PH₂* → PH* + H*, at the two atoms of one dimer (Si–PH₂ and Si–H)", "note": "Its own record lists a doubt. In one of its states a bare dimer is flat, and the methods disagree on what that costs.", "r²SCAN+rVV10": -0.63, "HSE06-D3(BJ)": -0.54, "rev-vdW-DF2": -0.53, "RPBE": -0.45}, {"member": "SiH₃* → SiH₂* + H*, at the two atoms of one dimer (Si–SiH₃ and Si–H)", "note": "Its own record lists a doubt. In one of its states a bare dimer is flat, and the methods disagree on what that costs.", "r²SCAN+rVV10": -0.9, "HSE06-D3(BJ)": -0.83, "rev-vdW-DF2": -0.74, "RPBE": -0.67}], "agreement": {"margin": 0.03, "all methods but RPBE": {"on_each_member's_sign": {"agree": 4, "disagree": 0}, "on_each_pair's_order": {"agree": 6, "disagree": 0}}, "all methods": {"on_each_member's_sign": {"agree": 4, "disagree": 0}, "on_each_pair's_order": {"agree": 6, "disagree": 0}}, "HSE06-D3(BJ) against r²SCAN+rVV10": {"on_each_member's_sign": {"agree": 4, "disagree": 0}, "on_each_pair's_order": {"agree": 6, "disagree": 0}, "mean_difference": 0.0775, "mean_absolute_difference_as_percent_of_the_mean_size": 9.3, "mean_absolute_difference_in_changes_between_members_as_percent_of_their_mean_size": 5.1}, "rev-vdW-DF2 against r²SCAN+rVV10": {"on_each_member's_sign": {"agree": 4, "disagree": 0}, "on_each_pair's_order": {"agree": 6, "disagree": 0}, "mean_difference": 0.135, "mean_absolute_difference_as_percent_of_the_mean_size": 16.3, "mean_absolute_difference_in_changes_between_members_as_percent_of_their_mean_size": 14.5}, "RPBE against r²SCAN+rVV10": {"on_each_member's_sign": {"agree": 4, "disagree": 0}, "on_each_pair's_order": {"agree": 6, "disagree": 0}, "mean_difference": 0.188, "mean_absolute_difference_as_percent_of_the_mean_size": 22.6, "mean_absolute_difference_in_changes_between_members_as_percent_of_their_mean_size": 21.0}}}]}